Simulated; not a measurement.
{"formula": "VN", "space_group": "Fm-3m", "property": "the elastic constants, and the bulk, shear and Young's moduli", "method": {"name": "small strains, starting from the crystal as relaxed in revPBE", "program": "our DFT code", "run_in": "revPBE", "as_run": ["Our DFT code strained the relaxed crystal, in revPBE."], "in_general": "The cell is strained slightly along each independent direction, its atoms are relaxed, and the elastic constants are read from the stresses, in the ground state's own method and magnetic order. The moduli are Hill's means for a dense polycrystal at 0 K. They say how a perfect crystal gives at first, and nothing of when it yields or breaks. Our DFT code, VASP or ABINIT gives the forces and stresses, and our own scripts fit the constants to them. Outside our DFT code they also relax the atoms, and they correct VASP's stress for its cutoff."}, "notes": ["Our DFT code strained the relaxed crystal, in revPBE."], "structure": {"cell": {"a": 4.143}, "sites": [["V", "4a", 0, 0, 0], ["N", "4b", 0.5, 0.5, 0.5]], "relaxed_in": "revPBE", "starting_structure": "a measured one from the Crystallography Open Database"}, "values": {"bulk_modulus_in_GPa": 272, "shear_modulus_in_GPa": 146, "Young's_modulus_in_GPa": 372}, "notes_on_the_results": {"notes": ["Elastic constants in GPa (atoms relaxed under strains of about 2%, averaged over magnetic domains): C₁₁ = 525, C₁₂ = 145, C₄₄ = 123.", "A polycrystal, by Hill's mean: bulk modulus 272 GPa, shear modulus 146 GPa, Young's modulus 372 GPa, Poisson's ratio 0.27."]}, "run_times": {"this_calculation": ["Our DFT code, revPBE relaxation in a fixed cell for the elastic constants, 6 runs (4 atoms, 11,250 k-points, spin-polarised, 1 step): 7 to 69 s each on 16 vCPUs (Intel Xeon), summing to 3.3 min."]}}